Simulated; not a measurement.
{"formula": "Sc4Ru5In", "space_group": "P4/mmm", "property": "relaxed structure and formation energy", "method": {"name": "r²SCAN", "program": "dft", "known_error": "On alloys and other crystals with few anions or none in our tests, it missed measured formation enthalpies by 0.05 eV per atom and volumes by 1.5% on average. Its competing phases and elements may have used any of our builds. Put on one zero, their energies agreed within 0.13 meV per atom in nine of ten, but about one magnetic run in fifty ended in another state."}, "notes": ["A learned potential took the relaxation's first steps, and DFT finished it. No distortion of lower symmetry was looked for, except any that an order of spins or orbitals brings, so the crystal may be unstable against one.", "The hull is built from a list of measured and predicted phases of these elements, in the same method. Most of those were relaxed by a learned potential and then loosely by DFT, which in a few left the potential's cell as it was.", "In our tests the cohesive energies of 22 transition metals missed by 0.4 eV per atom on average, and a compound carries its elements' errors in proportion.", "The states at the Fermi level are averaged over about 0.1 eV.", "A label such as Sc1 counts that element's sites, in the structure's order.", "The formation energy is relative to hcp Sc (ferromagnetic in r²SCAN, unlike the real metal; the moments lower that metal by about 40 meV per Sc atom), hcp Ru and tetragonal In.", "Our list of phases has no other structure of this formula, so none was compared."], "structure": {"cell": {"a": 3.206, "c": 15.887}, "sites": [["Sc", "2g", 0, 0, 0.1002], ["Sc", "2g", 0, 0, 0.3011], ["Ru", "1c", 0.5, 0.5, 0], ["Ru", "2h", 0.5, 0.5, 0.2002], ["Ru", "2h", 0.5, 0.5, 0.3995], ["In", "1b", 0, 0, 0.5]], "relaxed_in": "r²SCAN", "before_relaxation": {"source": "a calculated one from the Alexandria database", "space_group": "P4/mmm", "cell": {"a": 3.232, "c": 15.92}, "sites": [["Sc", "2g", 0, 0, 0.1002], ["Sc", "2g", 0, 0, 0.2996], ["Ru", "1c", 0.5, 0.5, 0], ["Ru", "2h", 0.5, 0.5, 0.2], ["Ru", "2h", 0.5, 0.5, 0.3989], ["In", "1b", 0, 0, 0.5]]}}, "values": {"formation_energy_eV_per_atom": -0.454, "energy_above_hull_meV_per_atom": 56, "cohesive_energy_eV_per_atom": 5.45, "band_gap_eV": 0.0, "states_at_fermi_level_per_eV_per_atom": 0.82, "unenhanced_sommerfeld_coefficient_mJ_per_K2_per_mol_of_atoms": 1.94, "density_g_per_cm3": 8.13, "volume_Å3_per_atom": 16.33, "magnetic_order": "none", "dimensions_of_bonding": 3, "is_polar": false, "nearest_neighbours_Å": {"Sc–Ru": 2.75, "Ru–In": 2.77}, "neighbours": {"Sc1": "8 Ru at 2.77 Å and 6 Sc (1 at 3.18, 1 at 3.19 and 4 at 3.21 Å)", "Sc2": "8 Ru (4 at 2.75 and 4 at 2.78 Å), 1 In at 3.16 Å and 5 Sc (1 at 3.19 and 4 at 3.21 Å)", "Ru1": "8 Sc at 2.77 Å and 6 Ru (2 at 3.18 and 4 at 3.21 Å)", "Ru2": "8 Sc (4 at 2.77 and 4 at 2.78 Å) and 6 Ru (1 at 3.16, 1 at 3.18 and 4 at 3.21 Å)", "Ru3": "4 Sc at 2.75 Å, 4 In at 2.77 Å and 6 Ru (1 at 3.16, 1 at 3.19 and 4 at 3.21 Å)", "In": "8 Ru at 2.77 Å, 2 Sc at 3.16 Å and 4 In at 3.21 Å"}, "lowest_mixture_of_other_formulas": [{"formula": "ScRu2", "space_group": "P6_3/mmc", "share_of_atoms": 0.508, "formation_energy_eV_per_atom": -0.404, "structure_is_from": "the Materials Project"}, {"formula": "Sc3Ru2In", "space_group": "P4/mmm", "share_of_atoms": 0.462, "formation_energy_eV_per_atom": -0.643, "structure_is_from": "OQMD"}, {"formula": "RuIn3", "space_group": "P4_2/mnm", "share_of_atoms": 0.031, "formation_energy_eV_per_atom": -0.243, "structure_is_from": "the Materials Project"}], "energy_above_that_mixture_meV_per_atom": 56}, "notes_on_the_results": {"notes": ["No lower state came from starting with parallel or opposed spins."]}, "run_times": {"relaxation_and_ground_state": ["The learned potential PET-MAD, first guess at the structure, which DFT may not use (10 atoms): 10 s on 4 vCPUs (AMD EPYC).", "r²SCAN single point, 10 runs (10 atoms): from 8 s (256 k-points, light settings) to 26 s (256 k-points, spin-polarised, light settings) on 4 vCPUs (AMD EPYC), summing to 2.5 min.", "r²SCAN single point, 2 runs (20 atoms, 128 k-points, spin-polarised, light settings): 14 to 16 s each on 16 vCPUs (AMD EPYC).", "r²SCAN relaxation (10 atoms, 256 k-points, 4 steps): 8 s on 16 vCPUs (AMD EPYC).", "r²SCAN single point with band energies (10 atoms, 288 k-points, bands at 145 k-points): 7 s on 16 vCPUs (AMD EPYC).", "Together these used 23 vCPU-minutes."]}}